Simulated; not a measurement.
{"title": "HF breaking the Ge–Ge back bond of (*Ge)(*Si)GeF₂, on Si₀.₅Ge₀.₅(100)-(2×1), with one H on each dimer atom (after 1 HF), at site 5", "sort": "cleavage of a back bond", "process": "chemical etching, by neutral molecules or atoms in a vacuum, with no ions, light or solvent", "equation": "(*Ge)(*Si)GeF₂ + HF(g) → (*Si)GeF₃ + *GeH", "notation": "A star marks an atom that is bound to the rest of the solid, a dot a dangling bond, and (g) one molecule or atom in the gas.", "surface": "Si₀.₅Ge₀.₅(100)-(2×1), with one H on each dimer atom. On the reacting Ge atom, F took the place of H. The surface had already been through (*Ge)(*Si)(*SiH)GeF + HF(g) → (*Ge)(*Si)GeF₂ + *SiH₂. Each earlier step gave the lowest such product that a search found, whatever its barrier.", "molecules": ["HF, hydrogen fluoride"], "series": [{"series": "A molecule breaks one of a surface atom's bonds (the etchant: HF; the surface: Si₀.₅Ge₀.₅(100)-(2×1), with one H on each dimer atom; the site: 5; the bond: to *Ge (a back bond); the atom's end groups: F₂; the atom's bonds to the solid: 2; the earlier steps: 1 × HF)", "what_changes": "the proton's relay", "here": "none"}, {"series": "A molecule breaks one of a surface atom's bonds (the etchant: HF; the proton's relay: none; the surface: Si₀.₅Ge₀.₅(100)-(2×1), with one H on each dimer atom; the site: 5; the atom's end groups: F₂; the atom's bonds to the solid: 2; the earlier steps: 1 × HF; the kind of bond: one to the solid)", "what_changes": "the bond", "here": "to *Ge (a back bond)"}, {"series": "A molecule breaks one of a surface atom's bonds (the etchant: HF; the proton's relay: none; the atom's end groups: F₂; the atom's bonds to the solid: 2; the earlier steps: 1 × HF; the kind of bond: one to the solid)", "what_changes": "the surface and its site, and where an atom has unlike bonds the one that breaks", "here": "Si₀.₅Ge₀.₅(100)-(2×1), with one H on each dimer atom; site 5; (*Ge)(*Si)GeF₂; bond to *Ge (a back bond)"}, {"series": "A molecule breaks one of a surface atom's bonds (the etchant: HF; the proton's relay: none; the surface: Si₀.₅Ge₀.₅(100)-(2×1), with one H on each dimer atom; the site: 5; the atom's end groups at first: F; the kind of bond: one to the solid; the earlier steps' gas: HF)", "what_changes": "the number of earlier steps on that atom, and where an atom has unlike bonds the one that breaks", "here": "1, (*Ge)(*Si)GeF₂, bond to *Ge (a back bond)"}], "method": {"slab": "The slab was cut from the bulk crystal, with 7 atomic layers and an H-capped back. The lowest 2 layers and their H are held. For this record DFT relaxed all but the 32 held atoms of the slab's 82 (Ge₂₈Si₂₈H₂₄F₂), in a periodic cell of 11.07 by 11.07 Å at 90° (1.22 nm²) that is 25 Å high. The cell's sides and the held atoms' places were set beforehand, with our DFT code, another plane-wave PAW code.", "dft": "Plane-wave PAW DFT in VASP 6.6.1, with a cutoff of 500 eV, a 2×2 mesh of k-points shifted from Γ by 0.5 and 0.5 of a step, Gaussian smearing of 0.01 eV and a dipole correction. Each gas is one molecule in a box, at the same cutoff. The PAW datasets are VASP's F_GW_new, Ge_GW, Ge_d, H_GW and Si, whose projectors are applied in real space on slabs. Of an element's two, the one with the d shell as valence is for its atoms in the bonds that the search named, those that leave, those bound to N, O or F before the step, and a gas's. Structures were converged on r²SCAN+rVV10's own forces, to 0.03 eV/Å unless a doubt says otherwise, by our optimiser, in which a learned potential only chooses the next point. Each energy is then a single point from a fresh start, with its total moment held at a whole number. Where a closed shell on a slab had orbitals that polarise easily, or a narrow gap, a start with opposed moments was tried too, and a triplet if that won, if the gap was narrow or, in r²SCAN+rVV10, if one atom had filled and empty levels close together. A molecule with a small gap was tried at other total moments. Other methods began from r²SCAN+rVV10's moments, and on a slab kept an open shell's total. The lowest state is given, and that search can miss a lower one. The values in HSE06-D3(BJ), rev-vdW-DF2 and RPBE are such single points on r²SCAN+rVV10's structures, and not those methods' own minima or saddles. RPBE has no dispersion term, so can put a state that dispersion binds, as it does a large adsorbed molecule, far too high. Short launches in RPBE start each run, seed its spins, and print the charges of r²SCAN+rVV10's orbitals, which they then hold still. Their energies and forces, of which VASP can warn, aren't used. HSE06's exact exchange is on VASP's coarser grid (PRECFOCK = Fast), which by an estimate puts about 1% of such cases off by 0.02 to 0.05 eV, or over 10% of a small value.", "search": "Paths were searched with the potential PET-MAD (PET-MAD-S 1.6, learned from r²SCAN without spin), with D3(BJ) added. From 1 choice of reacting atoms it relaxed 95 poses with the bonds half made, tried to climb from 1 of them to saddles, and drove the bonds from 10 other starts, and found 11 paths, repeats included. 2 of the lowest paths were then tried in DFT. The record gives one that runs downhill from the gas if there is one, and otherwise the lowest, preferring those without side reactions. Each saddle has a negative curvature in DFT, and was followed down on both sides. A lower path, or another reaction altogether, may exist. Any barrier between the gas and the path's start wasn't searched for in DFT. Beside those counts, a second search from 21 new starts, with another learned potential, offered DFT one further path. The path that is given came from it. The lowest product was also sought by a second search, from new starts.", "clusters": "A value “on a cluster” is the slab's in HSE06-D3(BJ), plus the named method's less HSE06-D3(BJ)'s on H13F3Ge4Si2, which is cut from each structure around the reacting atoms, with H on its 11 cut bonds. A gas is its own cluster. Those runs are PySCF's, all-electron and scalar-relativistic (X2C), with density fitting and no counterpoise correction. The functionals are in x2c-TZVPPall with added diffuse functions, and the VV10 and rVV10 terms are evaluated on densities that were converged without them. Whatever the cluster leaves out, such as most of a molecule's binding by dispersion, stays the hybrid's. As a test of the cut, the change from r²SCAN+rVV10 to HSE06-D3(BJ) in the barrier differs by 0.00 eV between cluster and slab, or 0% of that value. In six steps of deposition, ωB97M-V's values on a cluster lay a mean 0.07 eV (6%) from its values on the whole slab in our DFT code, mostly binding more, and 0.19 eV (25%) for one adsorption.", "zero_point_terms": "They are harmonic, from the vibrations of 11 atoms at and around the reacting bonds, with all the others held. DFT's are from central differences of 0.03 Å, which soften the turning of an X–H, so that a free H₂'s or HF's reads up to about 200i cm⁻¹. "}, "known_errors": ["Where 17 saddles from the same search were set against experiments, mostly for small molecules on silicon and metals, r²SCAN+rVV10's energy from the gas was off by 0.38 eV on average (70% of their mean size), and too low in 16. Against seven measured activation energies of eliminations from silanes, halodisilanes and germanes in the gas, r²SCAN+rVV10 with zero-point terms was off by 0.18 eV on average (8%), and missed our mark on the changes between like reactions (0.28 eV off, or about 100% of their mean size). On those molecules ωB97M-V (7%) and CCSD(T) (5%) met our marks. The highest step of one atom's removal didn't predict the measured activation energies of eight whole etches of Si and SiO₂, and missed our mark. Three of those, all by halogens or their atoms, had a stage for which no path to a stable product was found, and the other five were off by 0.8 eV on average (about 80%). These checks, and any counts of repeated searches, are from calculations in our DFT code, another code. The quickest 26 of 28 steps that were searched afresh in both codes had the same sort of outcome, though in one a search found only a part of the path. Their r²SCAN+rVV10 barriers and other energies differed by a mean 0.018 eV (under 2%), and by at most 0.05 eV but for two reaction energies (0.13 and 0.28 eV), whose searches probably found different products. The other 2 weren't compared.", "In a random 44 steps with a whole barrier, a harder search from another seed moved that by a mean 0.04 eV (3%), and lowered no highest saddle by over 0.05 eV, but in two it found only a barrier 0.3 or 0.5 eV (5 or 48%) higher. Of eight with a partial or stray path, it lowered one by 1.05 eV (75% of those barriers' mean). Of 11 with no barrier, it gave a saddle in one. ", "Energies are electronic ones, extrapolated to no smearing, with no zero-point, thermal or entropy terms and no spin–orbit coupling. They hold for this slab and coverage, and the slab's size wasn't varied for this case.", "A surface that earlier steps prepared may not be in its lowest form. "], "doubts": ["The alloy is one random arrangement, with each layer half Ge and every dimer Si–Ge, whereas Ge gathers at a real face."], "reacting_bonds": {"mechanism_searched": "The reacting Ge atom gains F, and the Ge atom from which it parts gains H.", "site_and_mechanism": "directly", "bonds_to_form": ["Ge54–F83", "Ge46–H84"], "bonds_to_break": ["F83–H84", "Ge54–Ge46"]}, "outcome": "One saddle was found on the path.", "values": [{"quantity": "barrier", "definition": "The energy of the saddle less that of the adsorbed complex. The path itself starts 0.29 eV above the latter, and no barrier between those two was calculated.", "eV": {"r²SCAN+rVV10": 1.92, "HSE06-D3(BJ)": 2.12, "rev-vdW-DF2": 1.88, "RPBE": 1.92, "ωB97M-V on a cluster": 2.22}, "agreement": "The slab's 3 methods with dispersion span 0.24 eV, or 13% of r²SCAN+rVV10's value.", "zero_point_term_to_add_eV": {"r²SCAN+rVV10": -0.15}}, {"quantity": "saddle's energy from the gas", "definition": "The energy of the saddle less that of the reactants apart. It's negative where the saddle lies below the gas's level.", "eV": {"r²SCAN+rVV10": 1.44, "HSE06-D3(BJ)": 1.72, "rev-vdW-DF2": 1.45, "RPBE": 1.78, "ωB97M-V on a cluster": 1.81}, "agreement": "The slab's 3 methods with dispersion agree on the sign, and span 0.28 eV, or 19% of r²SCAN+rVV10's value. RPBE, without dispersion, has the same sign as r²SCAN+rVV10.", "zero_point_term_to_add_eV": {"r²SCAN+rVV10": -0.08}}, {"quantity": "reverse barrier", "definition": "The energy of the saddle less that of the path's end.", "eV": {"r²SCAN+rVV10": 1.51, "HSE06-D3(BJ)": 1.59, "rev-vdW-DF2": 1.38, "RPBE": 1.38, "ωB97M-V on a cluster": 1.83}, "agreement": "The slab's 3 methods with dispersion span 0.21 eV, or 14% of r²SCAN+rVV10's value.", "zero_point_term_to_add_eV": {"r²SCAN+rVV10": -0.09}}, {"quantity": "adsorption energy", "definition": "The energy of the adsorbed complex less that of the reactants apart. It's negative where the gas binds, before it reacts. Only places near the reacting sites were searched.", "eV": {"r²SCAN+rVV10": -0.48, "HSE06-D3(BJ)": -0.4, "rev-vdW-DF2": -0.43, "RPBE": -0.14, "ωB97M-V on a cluster": -0.41}, "agreement": "The slab's 3 methods with dispersion agree on the sign, and span 0.08 eV, or 17% of r²SCAN+rVV10's value. RPBE, without dispersion, has the same sign as r²SCAN+rVV10.", "zero_point_term_to_add_eV": {"r²SCAN+rVV10": 0.08}}, {"quantity": "reaction energy", "definition": "The energy of the path's end less that of the reactants apart. It's negative where the step releases energy. The product is the minimum in which this path ends, and may not be the lowest.", "eV": {"r²SCAN+rVV10": -0.07, "HSE06-D3(BJ)": 0.13, "rev-vdW-DF2": 0.07, "RPBE": 0.4, "ωB97M-V on a cluster": -0.02}, "agreement": "The slab's 3 methods with dispersion disagree on the sign, and span 0.20 eV. RPBE, without dispersion, has the opposite sign to r²SCAN+rVV10.", "zero_point_term_to_add_eV": {"r²SCAN+rVV10": 0.01}}], "rate_constants": {"about": "log₁₀ of rates in s⁻¹ over one saddle at one site, by harmonic transition-state theory. Each takes its method's energies, and r²SCAN+rVV10's quantum vibrations of the atoms that the zero-point terms cover, with those under 50 cm⁻¹ raised to that. The spread is that of the methods with dispersion. It isn't the whole error, since tunnelling, other paths, anharmonic motion and the other atoms' entropy are left out. None is given where a barrier is too low for the theory, or from a molecule that the method binds by under 3kT. They haven't been checked against measurements, and aren't rates of growth or etching.", "tables": [{"of": "From the gas over the saddle. It's for a free site and an ideal gas at 1 Torr, and holds while adsorbed molecules mostly desorb again. None is given where they would mostly fill the site.", "rates": [{"celsius": 25, "log10_per_second": {"r²SCAN+rVV10": -19.9, "HSE06-D3(BJ)": -24.6, "rev-vdW-DF2": -20.1, "RPBE": -25.7, "ωB97M-V on a cluster": -26.1}, "spread_in_decades": 6.2}, {"celsius": 250, "log10_per_second": {"r²SCAN+rVV10": -10.1, "HSE06-D3(BJ)": -12.8, "rev-vdW-DF2": -10.2, "RPBE": -13.4, "ωB97M-V on a cluster": -13.7}, "spread_in_decades": 3.6}, {"celsius": 600, "log10_per_second": {"r²SCAN+rVV10": -4.8, "HSE06-D3(BJ)": -6.4, "rev-vdW-DF2": -4.9, "RPBE": -6.8, "ωB97M-V on a cluster": -6.9}, "spread_in_decades": 2.1}]}, {"of": "From the adsorbed complex over the saddle. The molecule can desorb instead, so this doesn't rank gases by how readily they react.", "rates": [{"celsius": 25, "log10_per_second": {"r²SCAN+rVV10": -17.5, "HSE06-D3(BJ)": -20.9, "rev-vdW-DF2": -16.9, "RPBE": null, "ωB97M-V on a cluster": -22.7}, "spread_in_decades": 5.8}, {"celsius": 250, "log10_per_second": {"r²SCAN+rVV10": -4.7, "HSE06-D3(BJ)": -6.6, "rev-vdW-DF2": -4.3, "RPBE": null, "ωB97M-V on a cluster": -7.6}, "spread_in_decades": 3.3}, {"celsius": 600, "log10_per_second": {"r²SCAN+rVV10": 2.2, "HSE06-D3(BJ)": 1.0, "rev-vdW-DF2": 2.4, "RPBE": null, "ωB97M-V on a cluster": 0.4}, "spread_in_decades": 2.0}]}, {"of": "Backwards from the path's end over the saddle.", "rates": [{"celsius": 25, "log10_per_second": {"r²SCAN+rVV10": -11.2, "HSE06-D3(BJ)": -12.6, "rev-vdW-DF2": -9.1, "RPBE": -9.1, "ωB97M-V on a cluster": -16.6}, "spread_in_decades": 7.5}, {"celsius": 250, "log10_per_second": {"r²SCAN+rVV10": -0.8, "HSE06-D3(BJ)": -1.5, "rev-vdW-DF2": 0.5, "RPBE": 0.5, "ωB97M-V on a cluster": -3.8}, "spread_in_decades": 4.3}, {"celsius": 600, "log10_per_second": {"r²SCAN+rVV10": 4.9, "HSE06-D3(BJ)": 4.4, "rev-vdW-DF2": 5.6, "RPBE": 5.6, "ωB97M-V on a cluster": 3.0}, "spread_in_decades": 2.6}]}]}, "notes": ["A separate search over sites and conformers found no product of this equation alone that lies more than 0.05 eV below this path's."], "states": {"about": "All of these are r²SCAN+rVV10's, unless a key names another method. An atom's number is its place in the cell, and a bonded neighbour is any atom within about 1.3 times the sum of the covalent radii, which at a saddle can be a mere contact. Energies count from the surface before the step, with any arriving gas far away. An imaginary wavenumber is from DFT's curvature along a direction that the optimiser's model gave, so its size is roughly a lower limit. Stiff vibrations are the harmonic ones above 1300 cm⁻¹, of the atoms around the reacting bonds alone. A slab's gap and edges are those of the whole thin slab at its k-points, surface states and underside included, so they aren't the material's own. Those points omit Γ, so they can overstate even the slab's gap, and serve only to compare states. Where a molecule has no bound empty level, its LUMO is a state of its box. The dipole is the whole cell's, and is positive where its positive end is on top. Bader's charges are left out where their basins were doubtful, and on a slab with covalent bonds between like atoms, where their signs can mislead. Hirshfeld's are on another scale, and are usually several times smaller. ", "in_order": [{"state": "the surface before the step", "is": "a minimum", "lengths_Å": {"Ge54–Ge46": 2.43}, "stiff_vibrations_per_cm": [2177], "bonded_neighbours_Å": {"Ge46": "Si53 2.38, Ge54 2.43, Ge38 2.44, Ge33 2.46", "Ge54": "F81 1.75, F80 1.77, Si43 2.39, Ge46 2.43"}, "hirshfeld_charges_e": {"Ge46": -0.01, "Ge54": 0.33}, "gap_eV": {"r²SCAN+rVV10": 1.73, "HSE06-D3(BJ)": 2.13}, "band_edges_from_the_vacuum_eV": {"r²SCAN+rVV10": {"highest_filled": -5.43, "lowest_empty": -3.69}, "HSE06-D3(BJ)": {"highest_filled": -5.64, "lowest_empty": -3.52}}, "dipole_e_Å": -0.26}, {"state": "the arriving gas", "is": "a molecule of HF", "lengths_Å": {"F83–H84": 0.92}, "stiff_vibrations_per_cm": [4055], "bonded_neighbours_Å": {"F83": "H84 0.92", "H84": "F83 0.92"}, "hirshfeld_charges_e": {"F83": -0.22, "H84": 0.22}, "homo_lumo_gap_eV": {"r²SCAN+rVV10": 9.72, "HSE06-D3(BJ)": 10.73}}, {"state": "the adsorbed complex", "is": "a minimum off the path, the lowest that was found with the gas whole, which may lie at another site", "energy_eV": -0.48, "lengths_Å": {"F83–H84": 0.94, "H84–F81": 1.6, "F83–F81": 2.54}, "stiff_vibrations_per_cm": [2200, 3552], "bonded_neighbours_Å": {"F81": "Ge54 1.79", "F83": "H84 0.94", "H84": "F83 0.94"}, "hirshfeld_charges_e": {"F81": -0.19, "F83": -0.2, "H84": 0.13}, "gap_eV": {"r²SCAN+rVV10": 1.73, "HSE06-D3(BJ)": 2.13}, "dipole_e_Å": -0.34}, {"state": "the path's start", "is": "a minimum", "energy_eV": -0.19, "lengths_Å": {"Ge54–F83": 3.47, "Ge46–H84": 3.24, "F83–H84": 0.93, "Ge54–Ge46": 2.43}}, {"state": "the saddle", "is": "a saddle", "energy_eV": 1.44, "lengths_Å": {"Ge54–F83": 1.94, "Ge46–H84": 1.78, "F83–H84": 1.2, "Ge54–Ge46": 3.02}, "angles_deg": {"H84–F83–Ge54": 78, "Ge46–Ge54–F83": 70, "F83–H84–Ge46": 170, "Ge54–Ge46–H84": 42}, "imaginary_wavenumber_per_cm": 837, "stiff_vibrations_per_cm": [2169], "bonded_neighbours_Å": {"Ge46": "H84 1.78, Si53 2.40, Ge38 2.44, Ge33 2.45, Ge54 3.02", "Ge54": "F80 1.75, F81 1.76, F83 1.94, Si43 2.43, Ge46 3.02", "F83": "H84 1.20, Ge54 1.94", "H84": "F83 1.20, Ge46 1.78"}, "hirshfeld_charges_e": {"Ge46": -0.03, "Ge54": 0.43, "F83": -0.14, "H84": 0.03}, "gap_eV": {"r²SCAN+rVV10": 1.41, "HSE06-D3(BJ)": 1.81}, "dipole_e_Å": -0.38}, {"state": "the path's end", "is": "a minimum", "energy_eV": -0.07, "lengths_Å": {"Ge54–F83": 1.75, "Ge46–H84": 1.54, "F83–H84": 2.43, "Ge54–Ge46": 3.58}, "stiff_vibrations_per_cm": [2007, 2180], "bonded_neighbours_Å": {"Ge46": "H84 1.54, Si53 2.36, Ge38 2.41, Ge33 2.45", "Ge54": "F81 1.73, F80 1.75, F83 1.75, Si43 2.39", "F83": "Ge54 1.75", "H84": "Ge46 1.54"}, "hirshfeld_charges_e": {"Ge46": 0.05, "Ge54": 0.48, "F83": -0.2, "H84": -0.08}, "gap_eV": {"r²SCAN+rVV10": 1.81, "HSE06-D3(BJ)": 2.22}, "dipole_e_Å": -0.38}]}, "structures": {"about": "Positions in Å of the reacting groups and the atoms that hold them, with the vacuum along +z. The minima and saddles are r²SCAN+rVV10's. The slab is periodic in its plane, so two bonded atoms may be printed a cell apart.", "the path's start": "Ge33 2.73 5.44 12.61; Ge38 0.02 8.37 12.44; Si43 4.16 9.81 13.80; Ge46 1.27 6.89 13.93; Si53 -0.60 6.06 15.14; Ge54 2.91 8.24 15.11; F80 4.21 7.16 15.62; F81 2.39 8.81 16.68; F83 2.34 5.18 16.63; H84 1.45 5.39 16.79", "the saddle": "Ge33 2.73 5.46 12.63; Ge38 0.03 8.37 12.46; Si43 4.20 9.84 13.79; Ge46 1.31 6.95 13.97; Si53 -0.58 6.00 15.09; Ge54 3.18 8.64 15.63; F80 4.37 7.44 16.08; F81 3.29 9.84 16.90; F83 1.83 7.82 16.76; H84 1.55 7.37 15.67", "the path's end": "Ge33 2.74 5.49 12.63; Ge38 -0.05 8.36 12.37; Si43 4.27 9.81 13.83; Ge46 1.21 6.95 13.86; Si53 -0.55 6.06 15.16; Ge54 3.87 8.43 15.75; F80 5.46 8.41 16.49; F81 2.86 8.96 17.05; F83 3.62 6.70 15.75; H84 1.93 8.06 14.66"}, "run_times": ["search for the lowest product with the learned potential PET-MAD and D3(BJ), 2 runs (82 to 84 atoms): 214 to 248 s each on 16 vCPUs (AMD EPYC).", "relaxations with the learned potential PET-MAD and D3(BJ) (82 atoms): 137 s on 8 vCPUs (AMD EPYC).", "search for the step's paths with the learned potential PET-MAD and D3(BJ) (84 atoms): 617 s on 16 vCPUs (AMD EPYC).", "starts for a second search with the learned potential PET-MAD and D3(BJ) (84 atoms): 226 s on 8 vCPUs (AMD EPYC).", "searches for saddles and their ends with a learned potential, and not DFT (84 atoms): 17 s on one shared H100.", "single points on a second search's paths with the learned potential PET-MAD and D3(BJ) (84 atoms): 24 s on 4 vCPUs (Intel Xeon).", "first guesses at the step's saddles with the learned potential PET-MAD and D3(BJ) (84 atoms): 214 s on 16 vCPUs (AMD EPYC).", "relaxations with a learned potential, and not DFT (84 atoms): 39 s on one shared H100.", "checks of the proposed structures with the learned potential PET-MAD and D3(BJ) (84 atoms): 29 s on 8 vCPUs (AMD EPYC).", "single points of a molecule or a capped cluster in HSE06-D3(BJ), ωB97M-V, r²SCAN+rVV10, in a triple-zeta basis, in PySCF, 4 runs (20 to 22 atoms): 188 to 408 s each on 16 vCPUs (AMD EPYC, Intel Xeon).", "single points of a molecule or a capped cluster in HSE06-D3(BJ), ωB97M-V, r²SCAN+rVV10, in a triple-zeta basis, in PySCF (2 atoms): 10 s on 8 vCPUs (AMD EPYC)."]}